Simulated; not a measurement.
{"formula": "SrSnO3", "space_group": "Pm-3m", "property": "electronic permittivity and Born charges", "method": {"name": "HSE06 perturbation theory, with the ions held, on the structure from r²SCAN", "program": "dft", "known_error": "In our tests of HSE06 on 19 crystals without moments, the electronic permittivity was typically 2% from the measured one, and at worst 35% too low."}, "notes": ["The indices and the reflectance, at normal incidence, hold well below the gap and above the vibrations, and the polarisability is by Clausius and Mossotti's relation.", "Tensors have x along a and y in the plane of a and b, and a Born tensor is that of the atom at its site's listed position, with a row for each direction of the field.", "The structure's stability wasn't tested in HSE06.", "The values leave out spin–orbit coupling.", "The remaining notes are on the crystal's structure and ground state.", "The gap of an oxide of Zn, Cd, In or tetravalent Sn in r²SCAN is often half the real one."], "structure": {"cell": {"a": 4.06}, "sites": [["Sr", "1a", 0, 0, 0], ["Sn", "1b", 0.5, 0.5, 0.5], ["O", "3c", 0, 0.5, 0.5]], "relaxed_in": "r²SCAN", "starting_structure": "a calculated one from the Materials Project"}, "values": {"electronic_permittivity": 3.71, "refractive_index": 1.93, "principal_refractive_indices": [1.927, 1.927, 1.927], "birefringence": 0.0, "reflectance_below_the_gap": 0.1, "electronic_polarisability_Å3_per_formula_unit": 7.59, "electronic_permittivity_tensor": [[3.71, 0, 0], [0, 3.71, 0], [0, 0, 3.71]], "born_charges_e": [{"site": "Sr", "mean": 2.56}, {"site": "Sn", "mean": 4.3}, {"site": "O", "mean": -2.29, "tensor": [[-3.26, 0, 0], [0, -1.8, 0], [0, 0, -1.8]]}]}, "ground_state": {"method": "r²SCAN", "program": "dft", "energy_above_hull_meV_per_atom": 35, "magnetic_order": "none"}, "notes_on_the_results": {"notes": ["The remaining notes are on the crystal's structure and ground state.", "The crystal lies 35 meV per atom above another structure of this formula, a measured one (COD 9014162) in space group Pnma."]}, "run_times": {"this_property": ["HSE06 single point (5 atoms, 32 k-points): 4 s on 16 vCPUs (AMD EPYC).", "HSE06 DFPT permittivity and Born charges with their ground state (5 atoms, 32 k-points, 32-point k-mesh for the field's response in a reduced basis, 3×3×3 k-mesh for the exact exchange in that response): 39 s on 16 vCPUs (AMD EPYC).", "Together these used 11 vCPU-minutes."]}}